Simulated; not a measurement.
{"formula": "SrIrAl4Si2", "space_group": "P4/mmm", "property": "optical response and colour of a metal", "method": {"name": "r²SCAN", "program": "dft", "known_error": "In our tests on 21 metals, its reflectance near 633 nm missed the measured one by 4 percentage points in the median, but by 19 to 28 in copper, TiN and AuAl₂, and in an earlier test by 38 in VN."}, "notes": ["The spectrum is that of independent particles, without local fields or spin–orbit coupling. The free electrons' damping isn't calculated, but taken as 0.1 eV. The transitions between bands are smeared by 0.1 eV, and their lifetimes, which would smooth peaks and dips, are left out.", "A reflectance is a flat surface's at normal incidence, and the colour is that of its mirror reflection in daylight. They and ε are means over polarisations. The film is free-standing and has that mean ε, and the sunlight is AM1.5G. The sphere is far smaller than the wavelength, and a value for a range is a mean over photon energy. The dip is the lowest clear local minimum from 390 to 750 nm, and its place is only rough.", "The lowest plasmon is taken as the first energy at which ε₁ rises through zero with an ε₂ under 2, or under 5 if that zero is sharp. The strongest peak of energy loss can lie far higher. Over 8 eV ε₁ often grazes zero, so the plasmon can be many eV wide, and another zero could have counted. Its energy hasn't been tested against measurement."], "values": {"unscreened_plasma_energy_of_free_electrons_eV": 3.45, "least_unscreened_plasma_energy_over_polarisations_eV": 2.94, "polarisation_of_plasmon_and_onset": "across c", "lowest_plasmon_eV": 15.93, "interband_onset_eV": null, "reflectance_percent": {"450 nm": 47, "550 nm": 49, "633 nm": 47, "650 nm": 47}, "permittivity_at_633_nm": {"ε1": 7.3, "ε2": 18}, "dip_in_reflectance": {"wavelength_nm": 420, "reflectance_percent": 46}, "interband_ε2": {"0.5 eV": 39, "0.75 eV": 27, "1 eV": 20, "1.25 eV": 23, "1.5 eV": 20, "2 eV": 18, "3 eV": 15, "5 eV": 9.1}, "colour_CIELAB": {"L*": 75, "a*": -3, "b*": 1, "C*": 3}, "sunlight_absorbed_by_an_opaque_piece_percent": 49, "daylight_through_a_10_nm_film_percent": 23, "width_of_hyperbolic_range_eV": 0.0, "absorption_of_a_small_sphere_in_water_um2_per_um3": {"400 to 700 nm": 12, "700 to 1350 nm": 5.7}, "mean_interband_ε2_from_800_to_2500_nm": 25}, "structure": {"cell": {"a": 4.215, "c": 8.328}, "sites": [["Sr", "1a", 0, 0, 0], ["Ir", "1b", 0, 0, 0.5], ["Al", "4i", 0, 0.5, 0.3342], ["Si", "2h", 0.5, 0.5, 0.1439]], "relaxed_in": "r²SCAN", "starting_structure": "a calculated one, made by putting other elements into a structure from the Materials Project or the Crystallography Open Database and relaxing it with the learned potential PET-OMat"}, "ground_state": {"method": "r²SCAN", "program": "dft", "energy_above_hull_meV_per_atom": 0, "magnetic_order": "none"}, "notes_on_the_results": {"notes": ["The free electrons' plasma energy is 3.45 eV (3.7 across c and 2.9 along c). The plasmon is given for light polarised across c, where the crystal conducts best. That polarisation's ε₁ first rises through zero at 1.00 eV, but with an ε₂ of 21 that is too damped to count as a plasmon. The lowest zero that is sharp, or has little loss, is the plasmon at 15.93 eV.", "For light polarised across c, the ε₂ of the transitions between bands is already over 1 at 0.3 eV, the lowest energy that is looked at, so no onset is given. A clear window, in which it stays under 1 just above the plasmon, is looked for only where the plasmon lies under 5 eV.", "At 633 nm, depending on the polarisation, it reflects 47% across c and 49% along c, a contrast of 2 points.", "The absorption of a small sphere of it in water has no strong, clear peak between 0.5 and 5 eV, but rises to 58 μm² per μm³ by 5 eV. The sphere's plasmon needs ε₁ near −3.5 and a small ε₂.", "From 2.68 eV to 3.02 eV, ε₁ is negative for one polarisation and positive for another, and that is the widest of several such stretches. But to count as hyperbolic it has to be larger in size than ε₂ in both, and no such range is 0.05 eV wide. Within that stretch it comes nearest at 2.96 eV, where ε is 4.8 + 14i across c and −0.14 + 18i along c."]}, "run_times": {"this_property": ["r²SCAN single point with independent-particle optics (8 atoms, 400 k-points, 54 empty bands, k·p interpolation between the k-points): 7.7 min on 4 vCPUs (AMD EPYC)."]}}